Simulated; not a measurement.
{"series": "The step along [1-10] on MoSi₂(110)", "what_changes": "the terraces' width", "about": "These values are gathered from the members' own records, and the series may have further members that aren't given here. A pair of members is compared in the methods that have both. The methods disagree on it if two put it in opposite orders, each by more than any stated margin, and it's otherwise too close to tell if one is within that margin. Signs are counted likewise. A percentage is null where the mean size is within the margin. Agreement between methods doesn't show that they're right.", "quantities": [{"quantity": "the step's energy, in meV/Å, with its lowest ending and the chemical potentials midway", "methods_and_checks": ["Single points in VASP on PBEsol's structures, each stretched to the method's own bulk lattice, at 0 K and with no reconstruction. The slabs are about 18 Å thick, with 0.3 eV of smearing. The method missed our check against 13 measured step energies: r²SCAN+rVV10 was within 20% on Cu, Ag, Pt and Pb, but far off on TiN(111) and Nb(110). Its dipoles were 28% and 76% under two measured ones."], "members": [{"member": "7.8 Å, on (1 1 -1)", "note": "Of the first ending: A numerical check moves PBEsol's 128 meV by 16 meV, so the values may be off by about as much.", "r²SCAN+rVV10": 52.9, "PBEsol": 28.5, "RPBE": 32.0, "LDA": 27.4}, {"member": "11.7 Å, on (3 3 -2)", "r²SCAN+rVV10": 60.2, "PBEsol": 35.4, "RPBE": 38.7, "LDA": 34.7}, {"member": "15.6 Å, on (2 2 -1)", "r²SCAN+rVV10": 63.5, "PBEsol": 37.4, "RPBE": 40.5, "LDA": 36.5}], "agreement": {"margin": 3.0, "all methods": {"on_each_member's_sign": {"agree": 3, "disagree": 0}, "on_each_pair's_order": {"agree": 2, "disagree": 0, "too_close_to_tell": 1}}, "PBEsol against r²SCAN+rVV10": {"on_each_member's_sign": {"agree": 3, "disagree": 0}, "on_each_pair's_order": {"agree": 2, "disagree": 0, "too_close_to_tell": 1}, "mean_difference": -25.1, "mean_absolute_difference_as_percent_of_the_mean_size": 42.6, "mean_absolute_difference_in_changes_between_members_as_percent_of_their_mean_size": 16.0}, "RPBE against r²SCAN+rVV10": {"on_each_member's_sign": {"agree": 3, "disagree": 0}, "on_each_pair's_order": {"agree": 2, "disagree": 0, "too_close_to_tell": 1}, "mean_difference": -21.8, "mean_absolute_difference_as_percent_of_the_mean_size": 37.0, "mean_absolute_difference_in_changes_between_members_as_percent_of_their_mean_size": 19.8}, "LDA against r²SCAN+rVV10": {"on_each_member's_sign": {"agree": 3, "disagree": 0}, "on_each_pair's_order": {"agree": 2, "disagree": 0, "too_close_to_tell": 1}, "mean_difference": -26.0, "mean_absolute_difference_as_percent_of_the_mean_size": 44.2, "mean_absolute_difference_in_changes_between_members_as_percent_of_their_mean_size": 14.2}}}, {"quantity": "the step's dipole, in debye for each period, with its lowest ending and the chemical potentials midway", "methods_and_checks": ["Single points in VASP on PBEsol's structures, each stretched to the method's own bulk lattice, at 0 K and with no reconstruction. The slabs are about 18 Å thick, with 0.3 eV of smearing. The method missed our check against 13 measured step energies: r²SCAN+rVV10 was within 20% on Cu, Ag, Pt and Pb, but far off on TiN(111) and Nb(110). Its dipoles were 28% and 76% under two measured ones."], "members": [{"member": "7.8 Å, on (1 1 -1)", "note": "Of the first ending: A numerical check moves PBEsol's 128 meV by 16 meV, so the values may be off by about as much.", "r²SCAN+rVV10": -0.211, "PBEsol": -0.143, "RPBE": -0.217, "LDA": -0.111}, {"member": "11.7 Å, on (3 3 -2)", "r²SCAN+rVV10": -0.177, "PBEsol": -0.113, "RPBE": -0.186, "LDA": -0.081}, {"member": "15.6 Å, on (2 2 -1)", "r²SCAN+rVV10": -0.173, "PBEsol": -0.11, "RPBE": -0.183, "LDA": -0.078}], "agreement": {"margin": 0.02, "all methods": {"on_each_member's_sign": {"agree": 3, "disagree": 0}, "on_each_pair's_order": {"agree": 2, "disagree": 0, "too_close_to_tell": 1}}, "PBEsol against r²SCAN+rVV10": {"on_each_member's_sign": {"agree": 3, "disagree": 0}, "on_each_pair's_order": {"agree": 2, "disagree": 0, "too_close_to_tell": 1}, "mean_difference": 0.065, "mean_absolute_difference_as_percent_of_the_mean_size": 34.8, "mean_absolute_difference_in_changes_between_members_as_percent_of_their_mean_size": 13.2}, "RPBE against r²SCAN+rVV10": {"on_each_member's_sign": {"agree": 3, "disagree": 0}, "on_each_pair's_order": {"agree": 2, "disagree": 0, "too_close_to_tell": 1}, "mean_difference": -0.00833, "mean_absolute_difference_as_percent_of_the_mean_size": 4.5, "mean_absolute_difference_in_changes_between_members_as_percent_of_their_mean_size": 10.5}, "LDA against r²SCAN+rVV10": {"on_each_member's_sign": {"agree": 3, "disagree": 0}, "on_each_pair's_order": {"agree": 2, "disagree": 0, "too_close_to_tell": 1}, "mean_difference": 0.097, "mean_absolute_difference_as_percent_of_the_mean_size": 51.9, "mean_absolute_difference_in_changes_between_members_as_percent_of_their_mean_size": 13.2}}}]}